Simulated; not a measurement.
{"formula": "LaSc2Zn", "space_group": "Immm", "property": "magnetic ground state among collinear orders", "method": {"name": "r²SCAN", "program": "dft", "known_error": "On metals with no moment on V to Ni or in an f shell in our tests, it told rightly whether a magnet has a net moment or is an antiferromagnet in 4 of 7, gave moments to 7 of 18 that have no magnetic order, and made weak magnets' moments several times too large. Its competing phases and elements may have used any of our builds. Put on one zero, their energies agreed within 0.13 meV per atom in nine of ten, but about one magnetic run in fifty ended in another state."}, "notes": ["The moments are spins alone, and a site's is that within a sphere whose radius is about 0.4 of its atom's shortest bond."], "caution": "Some of these results are doubtful; see the notes after them.", "structure": {"cell": {"a": 3.465, "b": 5.421, "c": 10.762}, "sites": [["La", "2a", 0, 0, 0], ["Sc", "4j", 0.5, 0, 0.2887], ["Zn", "2c", 0.5, 0.5, 0]], "relaxed_in": "r²SCAN", "starting_structure": "a calculated one from the Alexandria database"}, "values": {"magnetic_order": "antiferromagnetic", "kind_of_order_is_decided_in_this_method": true, "net_moment_μB_per_formula_unit": 0.0, "site_moments_μB": {"Sc": [0.23, -0.23]}, "list_of_orders": [{"order": "the ground state's order (spins opposed in none of the Sc–Sc pairs at 3.31 Å and all at 4.54 Å)", "energy_meV_per_magnetic_atom": -13.7}, {"order": "spins opposed in half of the Sc–Sc pairs at 3.31 Å and none at 4.54 Å", "energy_meV_per_magnetic_atom": -7.7}, {"order": "no moments", "energy_meV_per_magnetic_atom": 0}]}, "ground_state": {"method": "r²SCAN", "program": "dft", "energy_above_hull_meV_per_atom": 92}, "notes_on_the_results": {"notes": ["By their coarse meshes of k-points, the list's energies can be several meV off.", "Spins are parallel out to 3.47 Å, and opposed in all of the Sc–Sc pairs at 4.55 Å and in none at 5.42 Å. The spins form alternating (111) layers, 1.4 Å apart. Only some starts reach its moments, and DFT often gives such a metal moments that the real one lacks, so this one's may not be real.", "This is the lowest state found from 12 collinear starts. The list's distances and energies, per Sc, are from rougher runs with fewer k-points, on the structure relaxed from parallel spins. With the two compared states relaxed and with the full k-points, this state lies 14.7 meV per Sc below the state without moments."]}}